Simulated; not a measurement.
{"formula": "ThS2", "space_group": "Pnma", "property": "relaxed structure and ground state", "method": {"name": "PBEsol", "program": "dft", "in_general": "The crystal is relaxed with density functional theory in a plane-wave PAW code, using PBEsol, a GGA functional, with spin. DFT starts from a learned potential's guess (PET-MAD or PET-OMat) where that lies near the starting structure, and from the starting structure too where the guess goes far. A few collinear magnetic orders are tried wherever a moment survives, and the relaxation keeps the starting symmetry unless such an order lowers it. All this is at 0 K, for perfectly ordered crystals, without zero-point energy, spin–orbit coupling, a Hubbard U or long-range dispersion forces."}, "notes": ["Thorium has no stable isotope, so this crystal is radioactive."], "values": {"volume_Å3_per_atom": 21.65, "density_g_per_cm3": 7.57, "formation_energy_eV_per_atom": -2.057, "band_gap_eV": 0.74, "least_direct_gap_eV": 0.74, "magnetic_order": "none"}, "structure": {"cell": {"a": 7.191, "b": 4.225, "c": 8.553}, "sites": [["Th", "4c", 0.2493, 0.25, 0.1205], ["S", "4c", 0.3604, 0.25, 0.4311], ["S", "4c", 0.4701, 0.25, 0.8334]], "relaxed_in": "PBEsol", "starting_structure": "a measured one from the Crystallography Open Database", "before_relaxation": {"space_group": "Pnma", "cell": {"a": 7.267, "b": 4.273, "c": 8.615}, "sites": [["Th", "4c", 0.2474, 0.25, 0.1198], ["S", "4c", 0.3597, 0.25, 0.4302], ["S", "4c", 0.4703, 0.25, 0.8338]]}}, "measured": ["Measured at an unlisted temperature: a = 7.267 Å, b = 4.273 Å and c = 8.615 Å (Zeitschrift für Naturforschung A 39, 778, 1984; COD 7222862). The relaxed volume is 2.9% smaller. In the measured cell, the relaxed fractional coordinates put every atom within 0.02 Å of its measured place."], "notes_on_the_results": {"notes": ["Relaxed ThS₂: space group Pnma, 12 atoms in the primitive cell, 21.65 Å³ per atom, 7.57 g/cm³", "Neighbours: Th has 9 S at 2.77 to 3.20 Å. S1 has 4 Th (1 at 2.77, 2 at 2.78 and 1 at 2.83 Å). S2 has 5 Th (1 at 2.92, 2 at 2.95 and 2 at 3.20 Å).", "Formation energy: −2.057 eV per atom, from fcc Th (space group Fm-3m) and orthorhombic S₈ (space group Fddd).", "Magnetism: no moments survive from a start with parallel spins.", "Band gap (PBEsol): 0.74 eV, direct, at Γ."]}, "run_times": {"this_calculation": ["PBEsol single point, 3 runs (12 atoms): from 7 s (144 k-points) to 9 s (192 k-points) on 4 vCPUs (AMD EPYC), summing to 24 s.", "PBEsol relaxation (12 atoms, 72 k-points, 5 steps): 10 s on 4 vCPUs (AMD EPYC).", "PBEsol single point with band energies (12 atoms, 90 k-points, bands at 120 k-points): 9 s on 16 vCPUs (Intel Xeon).", "PBEsol single point with band energies (12 atoms, 90 k-points, bands at 4 k-points): 5 s on 4 vCPUs (AMD EPYC).", "Together these used 5.0 vCPU-minutes."]}}